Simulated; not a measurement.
{"formula": "Y3RhSi3", "space_group": "C2/m", "property": "surface energy and work function", "of": {"face": "(0 1 0)", "termination": "Y3RhSi3, with Y3RhSi3 at 2.11 Å beneath it as cut"}, "method": {"name": "r²SCAN on a slab", "program": "dft", "known_error": "In our r²SCAN tests, work functions were 0.2 eV too low on average and up to 0.7 (37 faces of 16 crystals), and five elements' mean surface energies within 21% of measurement; compounds' are untested."}, "notes": ["The surface stress is rough: in our test on one face of a metal, it went from 0.8 to 1.9 N/m with the mesh and the thickness.", "The cut breaks 23.9 Y–Si (2.91 to 3.12 Å), 7.5 Y–Y (3.61 to 3.75 Å), 6.0 Y–Rh (3.08 to 3.31 Å), 3.0 Rh–Si (2.43 Å) and 1.5 Rh–Rh (3.08 Å) bonds per nm², for the two new faces together.", "The slab is bare and stoichiometric. A learned potential (PET-OMat) chose its cut and starting positions, from which r²SCAN relaxed it. A reconstruction may have been missed, and no other thickness was tried."], "caution": "The crystal's structure or ground state is in some doubt; see the notes after the results.", "values": {"surface_energy_J_per_m2": 1.76, "work_function_eV": 3.75, "tensile_surface_stress_averaged_over_directions_N_per_m": 1.3, "outer_atoms_move_out_from_slab_middle_A": {"Rh": -0.25, "Y": -0.02, "Si": -0.02}}, "structure": {"cell": {"a": 10.578, "b": 4.227, "c": 13.568, "beta": 110.87}, "sites": [["Y", "4i", 0.0228, 0, 0.376], ["Y", "4i", 0.1019, 0, 0.921], ["Y", "4i", 0.2433, 0, 0.2277], ["Rh", "4i", 0.2528, 0, 0.5834], ["Si", "4i", 0.3681, 0, 0.4562], ["Si", "4i", 0.3865, 0, 0.9243], ["Si", "4i", 0.4518, 0, 0.7628]], "relaxed_in": "r²SCAN", "starting_structure": "a calculated one from the Materials Project", "slab": {"atoms": 70, "thickness_A": 10.6, "surface_cell": {"a": 10.58, "b": 13.57, "gamma": 110.9}}}, "ground_state": {"method": "r²SCAN", "program": "dft", "energy_above_hull_meV_per_atom": 0, "magnetic_order": "none"}, "notes_on_the_results": {"notes": ["The remaining notes are on the crystal's structure and ground state.", "Learned potentials relaxed some other structures of this formula and put them higher, and DFT didn't calculate them, so one may still be lower."]}, "run_times": {"this_property": ["The learned potential PET-OMat, first guess at the structure, which DFT may not use (14 atoms): 12 s on 4 vCPUs (AMD EPYC).", "The learned potential PET-OMat, screening and relaxations of candidate slabs, 3 runs (at most 112 atoms): from 32 s (1 face) to 4.9 min (16 faces) on 16 vCPUs (AMD EPYC), summing to 6.0 min.", "r²SCAN relaxation in a fixed cell, 4 runs (cell with vacuum): from 19 s (14 atoms, 81 k-points, 5 steps) to 2.6 min (70 atoms, 12 k-points, 7 steps) on 16 vCPUs (AMD EPYC), summing to 4.1 min.", "r²SCAN single point, 7 runs: from 25 s (14 atoms, 169 k-points, cell with vacuum) to 97 s (70 atoms, 24 k-points, cell with vacuum) on 16 vCPUs (AMD EPYC), summing to 5.7 min.", "Together these used 4.2 vCPU-hours.", "These runs were for 4 cuts of its faces together."]}}